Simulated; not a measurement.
{"formula": "Mn3Cr3Te2O16", "space_group": "P1", "property": "relaxed structure and formation energy", "method": {"name": "r²SCAN+U (U = 1.7 eV on Mn and 1 eV on Cr)", "program": "dft", "known_error": "On oxides and halides with a U in our tests, it missed measured formation enthalpies by 0.03 eV per atom and volumes by 1% on average. Its competing phases and elements may have used any of our builds. Put on one zero, their energies agreed within 0.13 meV per atom in nine of ten, but about one magnetic run in fifty ended in another state."}, "notes": ["A learned potential took the relaxation's first steps, and DFT finished it. No distortion of lower symmetry was looked for, except any that an order of spins or orbitals brings, so the crystal may be unstable against one.", "The values with spin–orbit coupling rest on a further run, with no atom moved and the spins started along c. All the others leave it out.", "The hull is built from a list of measured and predicted phases of these elements, in the same method. Most of those were relaxed by a learned potential and then loosely by DFT, which in a few left the potential's cell as it was.", "The energies of the metals with a U, and of O₂, F₂ and Cl₂, each have a shift that is fitted to measured formation enthalpies.", "A label such as Mn1 counts that element's sites, in the structure's order.", "The formation energy is relative to Mn's fitted energy, Cr's fitted energy, trigonal Te and O₂'s fitted energy.", "In our tests on oxides, the gap in r²SCAN with a U missed measured ones by 0.5 eV on average, and was about as often too wide as too narrow.", "r²SCAN+U can choose the wrong magnetic order, or give one to a crystal that really has none."], "caution": "Some of these results are doubtful; see the notes after them.", "values": {"formation_energy_eV_per_atom": -1.743, "energy_above_hull_meV_per_atom": 100, "band_gap_eV": 0.32, "gap_is_direct": false, "least_direct_gap_eV": 0.48, "density_g_per_cm3": 5.12, "volume_Å3_per_atom": 11.23, "magnetic_order": "ferromagnetic", "kind_of_order_is_decided_in_this_method": true, "net_moment_μB_per_formula_unit": 19.0, "formation_energy_with_spin_orbit_eV_per_atom": -1.737, "band_gap_with_spin_orbit_eV": 0.32, "dimensions_of_bonding": 3, "is_polar": true, "nearest_neighbours_Å": {"Mn–O": 1.86, "Te–O": 1.9, "Cr–O": 1.93}, "neighbours": {"Mn1 and Mn3": "6 O at 1.86 to 2.00 Å [MnO₆ octahedron, angles 82 to 99°]", "Mn2": "6 O at 1.87 to 2.24 Å [MnO₆ octahedron, uneven bonds, angles 76 to 101°]", "Cr1, Cr2 and Cr3": "6 O at 1.93 to 2.04 Å [CrO₆ octahedron, angles 80 to 101°]", "Te1 and Te2": "6 O at 1.90 to 2.00 Å [TeO₆ octahedron, angles 79 to 97°]", "O1 and O13": "1 Mn at 1.86 to 1.87 Å and 2 Cr at 1.93 to 1.94 Å", "O2, O3, O5, O7, O10, O11, O14 and O16": "1 Te at 1.90 to 2.00 Å, 1 Mn at 1.92 to 2.03 Å and 1 Cr at 1.98 to 2.04 Å", "O4 and O9": "1 Te at 1.90 to 1.95 Å and 2 Cr at 1.99 to 2.02 Å", "O6": "2 Mn at 1.90 and 2.24 Å and 1 Te at 1.95 Å", "O8 and O12": "2 Mn at 1.87 to 1.89 Å and 1 Cr at 1.95 Å", "O15": "1 Te at 1.90 Å and 2 Mn at 1.98 and 2.10 Å"}, "shortest_distances_of_other_pairs_Å": {"Mn–Cr": 2.88, "Cr–Cr": 2.9, "Mn–Mn": 2.93}, "lowest_mixture_of_other_formulas": [{"formula": "Cr2TeO6", "space_group": "P4_2/mnm", "share_of_atoms": 0.562, "formation_energy_eV_per_atom": -1.906}, {"formula": "MnO2", "space_group": "P4_2/mnm", "share_of_atoms": 0.25, "formation_energy_eV_per_atom": -1.836, "structure_is_from": "the Materials Project"}, {"formula": "Mn2TeO6", "space_group": "P312", "share_of_atoms": 0.188, "formation_energy_eV_per_atom": -1.665, "structure_is_from": "our own calculations"}], "energy_above_that_mixture_meV_per_atom": 100}, "structure": {"cell": {"a": 5.828, "b": 5.858, "c": 9.082, "alpha": 88.86, "beta": 89.89, "gamma": 60.43}, "sites": [["Mn", "1a", 0, 0, 0], ["Mn", "1a", 0.1568, 0.6682, 0.5035], ["Mn", "1a", 0.657, 0.1718, 0.4988], ["Cr", "1a", 0.0016, 0.4916, 0.9994], ["Cr", "1a", 0.4961, 0.9985, 0.0008], ["Cr", "1a", 0.6537, 0.6654, 0.4997], ["Te", "1a", 0.1589, 0.1718, 0.7246], ["Te", "1a", 0.5023, 0.4931, 0.2221], ["O", "1a", 0.1623, 0.1547, 0.1027], ["O", "1a", 0.1788, 0.6562, 0.1114], ["O", "1a", 0.3024, 0.8744, 0.8697], ["O", "1a", 0.3099, 0.3093, 0.8653], ["O", "1a", 0.3535, 0.7803, 0.3611], ["O", "1a", 0.3753, 0.3198, 0.3594], ["O", "1a", 0.4787, 0.0088, 0.6104], ["O", "1a", 0.488, 0.488, 0.5997], ["O", "1a", 0.6681, 0.6545, 0.1164], ["O", "1a", 0.6695, 0.1724, 0.1111], ["O", "1a", 0.7909, 0.3469, 0.3746], ["O", "1a", 0.8274, 0.8435, 0.4088], ["O", "1a", 0.8356, 0.8378, 0.9056], ["O", "1a", 0.8702, 0.3054, 0.8723], ["O", "1a", 0.9877, 0.0235, 0.616], ["O", "1a", 0.9915, 0.4963, 0.6183]], "relaxed_in": "r²SCAN+U (U = 1.7 eV on Mn and 1 eV on Cr)", "before_relaxation": {"source": "a calculated one from the Alexandria database", "space_group": "Cm", "cell": {"a": 10.329, "b": 5.984, "c": 9.204, "beta": 90.41}, "sites": [["Mn", "2a", 0, 0, 0], ["Mn", "4b", 0.0865, 0.2517, 0.5012], ["Cr", "2a", 0.3401, 0, 0.499], ["Cr", "4b", 0.253, 0.2535, 0.9999], ["Te", "2a", 0.5012, 0, 0.2212], ["Te", "2a", 0.8345, 0, 0.7238], ["O", "2a", 0.164, 0, 0.9067], ["O", "2a", 0.1652, 0, 0.4094], ["O", "2a", 0.3395, 0, 0.115], ["O", "2a", 0.5099, 0, 0.5993], ["O", "2a", 0.6496, 0, 0.3599], ["O", "2a", 0.6906, 0, 0.8643], ["O", "2a", 0.8408, 0, 0.1018], ["O", "2a", 0.993, 0, 0.612], ["O", "4b", 0.0808, 0.2573, 0.1117], ["O", "4b", 0.2565, 0.2572, 0.6136], ["O", "4b", 0.411, 0.2838, 0.8687], ["O", "4b", 0.4301, 0.2176, 0.3659]]}}, "notes_on_the_results": {"notes": ["The crystal's relaxation began in space group Cm with 24 atoms in the primitive cell, and didn't keep that symmetry.", "Through its 6 O, Mn1 shares edges with 4 Cr and 1 Te, and corners with 2 Te. Through their 6 O, Mn2 and Mn3 each share edges with 2 Mn, 2 Cr and 1 Te, and corners with 2 Te. Through their 6 O, Cr1 and Cr2 each share edges with 2 Mn, 2 Cr and 1 Te, and corners with 2 Te. Through its 6 O, Cr3 shares edges with 4 Mn and 1 Te, and corners with 2 Te. Through its 6 O, Te1 shares edges with 1 Mn and 2 Cr, and corners with 4 Mn and 2 Cr. Through its 6 O, Te2 shares edges with 2 Mn and 1 Cr, and corners with 2 Mn and 4 Cr.", "No other structure of this formula was found to lie lower.", "Occupations of the d shells' natural orbitals, out of 1 for each spin, with U = 1 eV on Cr and 1.7 eV on Mn: Mn1, majority 0.99 × 3, 0.54 × 2 and minority 0.32, 0.26, 0.14, 0.11, 0.09; Mn2, majority 1.00, 0.99 × 2, 0.98, 0.47 and minority 0.25, 0.14, 0.09, 0.07, 0.05; Mn3, majority 0.99 × 3, 0.54, 0.51 and minority 0.32, 0.28, 0.13, 0.11, 0.10; Cr3, majority 0.98, 0.97, 0.96, 0.33, 0.30 and minority 0.25, 0.22, 0.10, 0.08, 0.07. Other sites are left out.", "The electrons with a U may settle in several states, and this is the lowest that a search found in this cell.", "The band gap is indirect, from the zone-boundary point k = (0.5, 0.5, 0) to the zone-boundary point k = (0.5, 0, 0). Both edges of the gap belong to the majority spin. The least direct gap within one spin lies at a point near k = (0.52, 0.45, 0.21). Here k is in the reciprocal axes of the conventional cell."]}, "run_times": {"relaxation_and_ground_state": ["The learned potential PET-OMat, first guess at the structure, which DFT may not use (24 atoms): 12 s on 4 vCPUs (AMD EPYC).", "r²SCAN+U single point, 6 runs (24 atoms, 36 k-points, spin-polarised): 33 to 74 s each on 4 vCPUs (AMD EPYC), summing to 4.8 min.", "r²SCAN+U single point, 118 runs (spin-polarised): from 13 s (24 atoms, 24 k-points, light settings) to 5.4 min (48 atoms, 192 k-points) on 16 vCPUs (AMD EPYC), summing to 74 min.", "r²SCAN+U search for the lowest filling of the orbitals, 3 runs (24 atoms, spin-polarised, light settings): from 36 s to 88 s (both of those: 12 k-points) on 4 vCPUs (AMD EPYC), summing to 3.5 min.", "r²SCAN+U relaxation, 16 runs (spin-polarised): from 59 s (24 atoms, 128 k-points, 6 steps) to 3.6 min (24 atoms, 180 k-points, 11 steps) on 16 vCPUs (AMD EPYC), summing to 32 min.", "r²SCAN+U single point with band energies, 4 runs (24 atoms, spin-polarised): from 31 s (60 k-points, bands at 19 k-points) to 3.2 min (384 k-points, bands at 266 k-points) on 16 vCPUs (AMD EPYC), summing to 8.2 min.", "r²SCAN+U+SOC single point with band energies (24 atoms, 60 k-points, bands at 19 k-points): 58 s on 16 vCPUs (AMD EPYC).", "Together these used 31 vCPU-hours."]}}